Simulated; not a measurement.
{"series": "dissociative adsorption, as the face changes (reaction: PH₃(g) → PH₂* + H*; crystal: GaN; cover of the other sites: none)", "what_changes": "the face", "about": "These values are gathered from the members' own records, and the series may have further members that aren't given here. A pair of members is compared in the methods that have both. The methods disagree on it if two put it in opposite orders, each by more than any stated margin, and it's otherwise too close to tell if one is within that margin. Signs are counted likewise. A percentage is null where the mean size is within the margin. Agreement between methods doesn't show that they're right.", "quantities": [{"quantity": "the barrier from the lowest earlier minimum on the surface to the saddle, in eV", "methods_and_checks": ["Plane-wave PAW DFT on slabs in the DFT code, with no zero-point terms. A learned potential proposed the structures, r²SCAN+rVV10 converged them, and any other method is a single point on those. This sort of step missed our check against measurements. Against 3 measured activation energies of hydrides' and HCl's sticking on Si(001) and Ge(001), with zero-point terms added and the lowest of our mechanisms for each, r²SCAN+rVV10 was off by 0.33 eV on average (98% of their mean size), and too low in each. On the same structures the error was 0.26 eV (77%) in HSE06-D3(BJ), 0.21 eV (62%) in rev-vdW-DF2, 0.19 eV (57%) in RPBE. An apparent activation energy of sticking is only a rough measure of the saddle's energy from the gas. RPBE has no dispersion term, so can put a state that dispersion binds, as it does a large adsorbed molecule, far too high. The methods' agreement is therefore also counted without it."], "members": [{"member": "(000-1)-2×2 with metal adatoms, at an adatom and the nearest rest atom (bare Ga and bare N)", "note": "A path with no barrier was found."}, {"member": "(0001)-2×2 with metal adatoms, at an adatom and the nearest rest atom (bare Ga and bare Ga)", "r²SCAN+rVV10": 0.72, "HSE06-D3(BJ)": 0.76, "rev-vdW-DF2": 0.67, "RPBE": 0.69}, {"member": "(10-10), at two bonded surface atoms (bare Ga and bare N)", "r²SCAN+rVV10": 0.85, "HSE06-D3(BJ)": 0.87, "rev-vdW-DF2": 0.81, "RPBE": 0.77, "ωB97M-V": 1.03}], "agreement": {"margin": 0.03, "all methods but RPBE": {"on_each_member's_sign": {"agree": 2, "disagree": 0}, "on_each_pair's_order": {"agree": 1, "disagree": 0}}, "all methods": {"on_each_member's_sign": {"agree": 2, "disagree": 0}, "on_each_pair's_order": {"agree": 1, "disagree": 0}}, "HSE06-D3(BJ) against r²SCAN+rVV10": {"on_each_member's_sign": {"agree": 2, "disagree": 0}, "on_each_pair's_order": {"agree": 1, "disagree": 0}, "mean_difference": 0.03, "mean_absolute_difference_as_percent_of_the_mean_size": 3.8, "mean_absolute_difference_in_changes_between_members_as_percent_of_their_mean_size": 15.4}, "rev-vdW-DF2 against r²SCAN+rVV10": {"on_each_member's_sign": {"agree": 2, "disagree": 0}, "on_each_pair's_order": {"agree": 1, "disagree": 0}, "mean_difference": -0.045, "mean_absolute_difference_as_percent_of_the_mean_size": 5.7, "mean_absolute_difference_in_changes_between_members_as_percent_of_their_mean_size": 7.7}, "RPBE against r²SCAN+rVV10": {"on_each_member's_sign": {"agree": 2, "disagree": 0}, "on_each_pair's_order": {"agree": 1, "disagree": 0}, "mean_difference": -0.055, "mean_absolute_difference_as_percent_of_the_mean_size": 7.0, "mean_absolute_difference_in_changes_between_members_as_percent_of_their_mean_size": 38.5}}}, {"quantity": "the largest rise on the whole way from the reactants to the products, any desorption included, in eV", "methods_and_checks": ["Plane-wave PAW DFT on slabs in the DFT code, with no zero-point terms. A learned potential proposed the structures, r²SCAN+rVV10 converged them, and any other method is a single point on those. This sort of step missed our check against measurements. Against 3 measured activation energies of hydrides' and HCl's sticking on Si(001) and Ge(001), with zero-point terms added and the lowest of our mechanisms for each, r²SCAN+rVV10 was off by 0.33 eV on average (98% of their mean size), and too low in each. On the same structures the error was 0.26 eV (77%) in HSE06-D3(BJ), 0.21 eV (62%) in rev-vdW-DF2, 0.19 eV (57%) in RPBE. An apparent activation energy of sticking is only a rough measure of the saddle's energy from the gas. RPBE has no dispersion term, so can put a state that dispersion binds, as it does a large adsorbed molecule, far too high. The methods' agreement is therefore also counted without it."], "members": [{"member": "(000-1)-2×2 with metal adatoms, at an adatom and the nearest rest atom (bare Ga and bare N)", "note": "No saddle was found.", "r²SCAN+rVV10": 0.0}, {"member": "(0001)-2×2 with metal adatoms, at an adatom and the nearest rest atom (bare Ga and bare Ga)", "r²SCAN+rVV10": 0.72, "HSE06-D3(BJ)": 0.76, "rev-vdW-DF2": 0.67, "RPBE": 0.69}, {"member": "(10-10), at two bonded surface atoms (bare Ga and bare N)", "r²SCAN+rVV10": 0.85, "HSE06-D3(BJ)": 0.87, "rev-vdW-DF2": 0.81, "RPBE": 0.77, "ωB97M-V": 1.03}], "agreement": {"margin": 0.03, "all methods but RPBE": {"on_each_member's_sign": {"agree": 2, "disagree": 0}, "on_each_pair's_order": {"agree": 1, "disagree": 0}}, "all methods": {"on_each_member's_sign": {"agree": 2, "disagree": 0}, "on_each_pair's_order": {"agree": 1, "disagree": 0}}, "HSE06-D3(BJ) against r²SCAN+rVV10": {"on_each_member's_sign": {"agree": 2, "disagree": 0}, "on_each_pair's_order": {"agree": 1, "disagree": 0}, "mean_difference": 0.03, "mean_absolute_difference_as_percent_of_the_mean_size": 3.8, "mean_absolute_difference_in_changes_between_members_as_percent_of_their_mean_size": 15.4}, "rev-vdW-DF2 against r²SCAN+rVV10": {"on_each_member's_sign": {"agree": 2, "disagree": 0}, "on_each_pair's_order": {"agree": 1, "disagree": 0}, "mean_difference": -0.045, "mean_absolute_difference_as_percent_of_the_mean_size": 5.7, "mean_absolute_difference_in_changes_between_members_as_percent_of_their_mean_size": 7.7}, "RPBE against r²SCAN+rVV10": {"on_each_member's_sign": {"agree": 2, "disagree": 0}, "on_each_pair's_order": {"agree": 1, "disagree": 0}, "mean_difference": -0.055, "mean_absolute_difference_as_percent_of_the_mean_size": 7.0, "mean_absolute_difference_in_changes_between_members_as_percent_of_their_mean_size": 38.5}}}, {"quantity": "the saddle's energy from the gas, in eV", "methods_and_checks": ["Plane-wave PAW DFT on slabs in the DFT code, with no zero-point terms. A learned potential proposed the structures, r²SCAN+rVV10 converged them, and any other method is a single point on those. This sort of step missed our check against measurements. Against 3 measured activation energies of hydrides' and HCl's sticking on Si(001) and Ge(001), with zero-point terms added and the lowest of our mechanisms for each, r²SCAN+rVV10 was off by 0.33 eV on average (98% of their mean size), and too low in each. On the same structures the error was 0.26 eV (77%) in HSE06-D3(BJ), 0.21 eV (62%) in rev-vdW-DF2, 0.19 eV (57%) in RPBE. An apparent activation energy of sticking is only a rough measure of the saddle's energy from the gas. RPBE has no dispersion term, so can put a state that dispersion binds, as it does a large adsorbed molecule, far too high. The methods' agreement is therefore also counted without it."], "members": [{"member": "(000-1)-2×2 with metal adatoms, at an adatom and the nearest rest atom (bare Ga and bare N)", "note": "A path with no barrier was found."}, {"member": "(0001)-2×2 with metal adatoms, at an adatom and the nearest rest atom (bare Ga and bare Ga)", "r²SCAN+rVV10": -0.58, "HSE06-D3(BJ)": -0.68, "rev-vdW-DF2": -0.4, "RPBE": 0.24}, {"member": "(10-10), at two bonded surface atoms (bare Ga and bare N)", "r²SCAN+rVV10": -0.19, "HSE06-D3(BJ)": -0.26, "rev-vdW-DF2": -0.1, "RPBE": 0.36, "ωB97M-V": 0.05}], "agreement": {"margin": 0.03, "all methods but RPBE": {"on_each_member's_sign": {"agree": 1, "disagree": 1}, "on_each_pair's_order": {"agree": 1, "disagree": 0}}, "all methods": {"on_each_member's_sign": {"agree": 0, "disagree": 2}, "on_each_pair's_order": {"agree": 1, "disagree": 0}}, "HSE06-D3(BJ) against r²SCAN+rVV10": {"on_each_member's_sign": {"agree": 2, "disagree": 0}, "on_each_pair's_order": {"agree": 1, "disagree": 0}, "mean_difference": -0.085, "mean_absolute_difference_as_percent_of_the_mean_size": 22.1, "mean_absolute_difference_in_changes_between_members_as_percent_of_their_mean_size": 7.7}, "rev-vdW-DF2 against r²SCAN+rVV10": {"on_each_member's_sign": {"agree": 2, "disagree": 0}, "on_each_pair's_order": {"agree": 1, "disagree": 0}, "mean_difference": 0.135, "mean_absolute_difference_as_percent_of_the_mean_size": 35.1, "mean_absolute_difference_in_changes_between_members_as_percent_of_their_mean_size": 23.1}, "RPBE against r²SCAN+rVV10": {"on_each_member's_sign": {"agree": 0, "disagree": 2}, "on_each_pair's_order": {"agree": 1, "disagree": 0}, "mean_difference": 0.685, "mean_absolute_difference_as_percent_of_the_mean_size": 177.9, "mean_absolute_difference_in_changes_between_members_as_percent_of_their_mean_size": 69.2}}}, {"quantity": "the reaction energy, in eV", "methods_and_checks": ["Plane-wave PAW DFT on slabs in the DFT code, with no zero-point terms. A learned potential proposed the structures, r²SCAN+rVV10 converged them, and any other method is a single point on those. This sort of step missed our check against measurements. Against 3 measured activation energies of hydrides' and HCl's sticking on Si(001) and Ge(001), with zero-point terms added and the lowest of our mechanisms for each, r²SCAN+rVV10 was off by 0.33 eV on average (98% of their mean size), and too low in each. On the same structures the error was 0.26 eV (77%) in HSE06-D3(BJ), 0.21 eV (62%) in rev-vdW-DF2, 0.19 eV (57%) in RPBE. An apparent activation energy of sticking is only a rough measure of the saddle's energy from the gas. RPBE has no dispersion term, so can put a state that dispersion binds, as it does a large adsorbed molecule, far too high. The methods' agreement is therefore also counted without it."], "members": [{"member": "(000-1)-2×2 with metal adatoms, at an adatom and the nearest rest atom (bare Ga and bare N)", "r²SCAN+rVV10": -3.26, "HSE06-D3(BJ)": -3.52, "rev-vdW-DF2": -3.0, "RPBE": -2.79}, {"member": "(0001)-2×2 with metal adatoms, at an adatom and the nearest rest atom (bare Ga and bare Ga)", "r²SCAN+rVV10": -1.66, "HSE06-D3(BJ)": -1.83, "rev-vdW-DF2": -1.45, "RPBE": -0.81}, {"member": "(10-10), at two bonded surface atoms (bare Ga and bare N)", "r²SCAN+rVV10": -2.38, "HSE06-D3(BJ)": -2.54, "rev-vdW-DF2": -2.19, "RPBE": -1.76, "ωB97M-V": -2.42}], "agreement": {"margin": 0.03, "all methods but RPBE": {"on_each_member's_sign": {"agree": 3, "disagree": 0}, "on_each_pair's_order": {"agree": 3, "disagree": 0}}, "all methods": {"on_each_member's_sign": {"agree": 3, "disagree": 0}, "on_each_pair's_order": {"agree": 3, "disagree": 0}}, "HSE06-D3(BJ) against r²SCAN+rVV10": {"on_each_member's_sign": {"agree": 3, "disagree": 0}, "on_each_pair's_order": {"agree": 3, "disagree": 0}, "mean_difference": -0.197, "mean_absolute_difference_as_percent_of_the_mean_size": 8.1, "mean_absolute_difference_in_changes_between_members_as_percent_of_their_mean_size": 6.3}, "rev-vdW-DF2 against r²SCAN+rVV10": {"on_each_member's_sign": {"agree": 3, "disagree": 0}, "on_each_pair's_order": {"agree": 3, "disagree": 0}, "mean_difference": 0.22, "mean_absolute_difference_as_percent_of_the_mean_size": 9.0, "mean_absolute_difference_in_changes_between_members_as_percent_of_their_mean_size": 4.4}, "RPBE against r²SCAN+rVV10": {"on_each_member's_sign": {"agree": 3, "disagree": 0}, "on_each_pair's_order": {"agree": 3, "disagree": 0}, "mean_difference": 0.647, "mean_absolute_difference_as_percent_of_the_mean_size": 26.6, "mean_absolute_difference_in_changes_between_members_as_percent_of_their_mean_size": 23.8}}}, {"quantity": "the adsorption energy, in eV", "methods_and_checks": ["Plane-wave PAW DFT on slabs in the DFT code, with no zero-point terms. A learned potential proposed the structures, r²SCAN+rVV10 converged them, and any other method is a single point on those. This sort of step missed our check against measurements. Against 3 measured activation energies of hydrides' and HCl's sticking on Si(001) and Ge(001), with zero-point terms added and the lowest of our mechanisms for each, r²SCAN+rVV10 was off by 0.33 eV on average (98% of their mean size), and too low in each. On the same structures the error was 0.26 eV (77%) in HSE06-D3(BJ), 0.21 eV (62%) in rev-vdW-DF2, 0.19 eV (57%) in RPBE. An apparent activation energy of sticking is only a rough measure of the saddle's energy from the gas. RPBE has no dispersion term, so can put a state that dispersion binds, as it does a large adsorbed molecule, far too high. The methods' agreement is therefore also counted without it."], "members": [{"member": "(0001)-2×2 with metal adatoms, at an adatom and the nearest rest atom (bare Ga and bare Ga)", "r²SCAN+rVV10": -1.3, "HSE06-D3(BJ)": -1.45, "rev-vdW-DF2": -1.07, "RPBE": -0.45}, {"member": "(10-10), at two bonded surface atoms (bare Ga and bare N)", "r²SCAN+rVV10": -1.04, "HSE06-D3(BJ)": -1.13, "rev-vdW-DF2": -0.92, "RPBE": -0.42, "ωB97M-V": -0.99}], "agreement": {"margin": 0.03, "all methods but RPBE": {"on_each_member's_sign": {"agree": 2, "disagree": 0}, "on_each_pair's_order": {"agree": 1, "disagree": 0}}, "all methods": {"on_each_member's_sign": {"agree": 2, "disagree": 0}, "on_each_pair's_order": {"agree": 0, "disagree": 0, "too_close_to_tell": 1}}, "HSE06-D3(BJ) against r²SCAN+rVV10": {"on_each_member's_sign": {"agree": 2, "disagree": 0}, "on_each_pair's_order": {"agree": 1, "disagree": 0}, "mean_difference": -0.12, "mean_absolute_difference_as_percent_of_the_mean_size": 10.3, "mean_absolute_difference_in_changes_between_members_as_percent_of_their_mean_size": 23.1}, "rev-vdW-DF2 against r²SCAN+rVV10": {"on_each_member's_sign": {"agree": 2, "disagree": 0}, "on_each_pair's_order": {"agree": 1, "disagree": 0}, "mean_difference": 0.175, "mean_absolute_difference_as_percent_of_the_mean_size": 15.0, "mean_absolute_difference_in_changes_between_members_as_percent_of_their_mean_size": 42.3}, "RPBE against r²SCAN+rVV10": {"on_each_member's_sign": {"agree": 2, "disagree": 0}, "on_each_pair's_order": {"agree": 0, "disagree": 0, "too_close_to_tell": 1}, "mean_difference": 0.735, "mean_absolute_difference_as_percent_of_the_mean_size": 62.8, "mean_absolute_difference_in_changes_between_members_as_percent_of_their_mean_size": 88.5}}}]}